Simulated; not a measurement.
{"formula": "ThCoSi3", "space_group": "I4mm", "property": "optical response and colour of a metal", "method": {"name": "r²SCAN", "program": "dft", "known_error": "In our tests on 21 metals, its reflectance near 633 nm missed the measured one by 4 percentage points in the median, but by 19 to 28 in copper, TiN and AuAl₂, and in an earlier test by 38 in VN."}, "notes": ["The spectrum is that of independent particles, without local fields or spin–orbit coupling. The free electrons' damping isn't calculated, but taken as 0.1 eV. The transitions between bands are smeared by 0.1 eV, and their lifetimes, which would smooth peaks and dips, are left out.", "A reflectance is a flat surface's at normal incidence, and the colour is that of its mirror reflection in daylight. They and ε are means over polarisations. The film is free-standing and has that mean ε, and the sunlight is AM1.5G. The sphere is far smaller than the wavelength, and a value for a range is a mean over photon energy.", "The lowest plasmon is taken as the first energy at which ε₁ rises through zero with an ε₂ under 2, or under 5 if that zero is sharp. The strongest peak of energy loss can lie far higher. Over 8 eV ε₁ often grazes zero, so the plasmon can be many eV wide, and another zero could have counted. Its energy hasn't been tested against measurement."], "structure": {"cell": {"a": 4.158, "c": 9.441}, "sites": [["Th", "2a", 0, 0, 0], ["Co", "2a", 0, 0, 0.3393], ["Si", "2a", 0, 0, 0.5798], ["Si", "4b", 0, 0.5, 0.2409]], "relaxed_in": "r²SCAN", "starting_structure": "a calculated one from the Materials Project"}, "values": {"unscreened_plasma_energy_of_free_electrons_eV": 3.74, "least_unscreened_plasma_energy_over_polarisations_eV": 2.57, "polarisation_of_plasmon_and_onset": "across c", "lowest_plasmon_eV": 17.11, "interband_onset_eV": null, "reflectance_percent": {"450 nm": 54, "550 nm": 54, "633 nm": 56, "650 nm": 56}, "permittivity_at_633_nm": {"ε1": 7.2, "ε2": 28}, "interband_ε2": {"0.5 eV": 34, "0.75 eV": 42, "1 eV": 25, "1.25 eV": 26, "1.5 eV": 26, "2 eV": 27, "3 eV": 20, "5 eV": 12}, "colour_CIELAB": {"L*": 79, "a*": 1, "b*": 1, "C*": 2}, "sunlight_absorbed_by_an_opaque_piece_percent": 44, "daylight_through_a_10_nm_film_percent": 17, "width_of_hyperbolic_range_eV": 0.0, "absorption_of_a_small_sphere_in_water_um2_per_um3": {"400 to 700 nm": 10, "700 to 1350 nm": 4.0}, "mean_interband_ε2_from_800_to_2500_nm": 31}, "ground_state": {"method": "r²SCAN", "program": "dft", "energy_above_hull_meV_per_atom": 0, "magnetic_order": "none"}, "notes_on_the_results": {"notes": ["The free electrons' plasma energy is 3.74 eV (4.2 across c and 2.6 along c). The plasmon is given for light polarised across c, where the crystal conducts best. That polarisation's ε₁ first rises through zero at 0.97 eV, but with an ε₂ of 28 that is too damped to count as a plasmon. The lowest zero that is sharp, or has little loss, is the plasmon at 17.11 eV.", "Up to 8 eV, the mean ε₂ of the transitions between bands has local peaks of 44 at 0.7 eV and 30 at 1.8 eV. For light polarised across c, the ε₂ of the transitions between bands is already over 1 at 0.3 eV, the lowest energy that is looked at, so no onset is given. A clear window, in which it stays under 1 just above the plasmon, is looked for only where the plasmon lies under 5 eV.", "The absorption of a small sphere of it in water has no strong, clear peak between 0.5 and 5 eV, but rises to 46 μm² per μm³ by 5 eV. The sphere's plasmon needs ε₁ near −3.5 and a small ε₂.", "From 0.34 eV to 0.96 eV, ε₁ is negative for one polarisation and positive for another, and that is the widest of several such stretches. But to count as hyperbolic it has to be larger in size than ε₂ in both, and no such range is 0.05 eV wide. Within that stretch it comes nearest at 0.44 eV, where ε is −34 + 53i across c and 21 + 33i along c."]}, "run_times": {"this_property": ["r²SCAN single point with independent-particle optics (5 atoms, 864 k-points, 43 empty bands): 81 s on 4 vCPUs (AMD EPYC)."]}}